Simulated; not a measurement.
{"formula": "GdAgTl", "space_group": "P-6m2", "property": "Bader charges", "method": {"name": "r²SCAN, with Bader's analysis of the density", "program": "our DFT code", "known_error": "In our tests on over 100 crystals, our DFT code's and VASP's mean charges of an element differed by 0.01 e in the median, and by about 0.3 e at most, in perchlorates, where our DFT code's match a calculation with all the electrons."}, "notes": ["A Bader charge is not an oxidation state: in a salt it's usually smaller, and in an alloy it also counts how the atoms share the space.", "Our own script averages the atoms' charges, and gives any maximum of the density on a bond between two like atoms of a non-metal or metalloid to those atoms.", "Electrons between the atoms, as in an electride, count as an atom's unless the density has a maximum there.", "The values leave out spin–orbit coupling.", "The remaining notes are on the crystal's structure and ground state.", "r²SCAN can choose the wrong magnetic order in a metal."], "values": {"mean_charges_e": {"Gd": 1.42, "Ag": -0.63, "Tl": -0.79}, "mean_basin_volumes_Å3": {"Gd": 19.8, "Ag": 24.1, "Tl": 28.5}}, "structure": {"cell": {"a": 4.914, "c": 3.464}, "sites": [["Gd", "1a", 0, 0, 0], ["Ag", "1d", "1/3", "2/3", 0.5], ["Tl", "1f", "2/3", "1/3", 0.5]], "relaxed_in": "r²SCAN", "starting_structure": "a calculated one from the Alexandria database"}, "ground_state": {"method": "r²SCAN", "program": "our DFT code", "energy_above_hull_meV_per_atom": 0, "magnetic_order": "ferromagnetic"}, "run_times": {"this_property": ["Our DFT code, r²SCAN single point with Bader charges (3 atoms, 3,724 k-points, spin-polarised): 2.3 min on 4 vCPUs (Intel Xeon)."]}}